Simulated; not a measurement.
{"fragment": "Br", "formula": "Br", "covered_by": "Br*, 7 in the cell, or 6.2 a nm²", "face": "Mo(110)", "about": "Part of a network of reactions for the thermal atomic layer deposition of Mo on itself. The slab was cut from the crystal at rev-vdW-DF2's lattice (a = 3.149 Å), and is 6.7 Å thick, with its lowest 50% of atoms held. In rev-vdW-DF2's tests of this slab with Cl, CO and an adatom, a finer k-mesh than the energies' moved an energy of adsorption by up to 0.03 eV (1.5%), a wider cell (where the site was the same) by 0.02 eV (0.8%), and more held layers by 0.02 eV (0.9%), where the percentages are of those energies' mean size. ", "method": "Plane-wave PAW DFT in our DFT code. rev-vdW-DF2 made the structures and vibrations, from starts that learned potentials proposed, and r²SCAN+rVV10, optB88-vdW and RPBE are single points on those structures. optB88-vdW is close kin to rev-vdW-DF2, so their agreement shows little. RPBE has no dispersion, so it binds large fragments too weakly, to the slab and to each other. A star marks what is adsorbed. Energies are electronic, with no zero-point energy unless they say so. PET-MAD ran with D3 dispersion. The slab is Mo64, with its lowest 32 atoms held, in a cell of 1.12 nm² by 22.5 Å, with a dipole correction. Its k-mesh is 2×2 shifted for structures and 3×3 for energies, which are extrapolated from a Gaussian smearing of 0.2 eV. Each energy had a search for lower electronic states. rev-vdW-DF2's also tested for a magnet, and the other methods have spin only where it found one. In a bond or a structure the slab's atoms are marked (s) and the layer's (l), and z is from the slab's highest atom under the layer alone. Atoms count as bonded within 1.22 times the sum of their covalent radii plus 0.1 Å, and hollows of different stacking aren't told apart. Wavenumbers are with the slab held still, so by the reduced mass the stretch of a bond to one of its atoms is too low, by up to about half where that atom is much the lighter. The layer is held still too, so the stretch of a heavy atom's bond to one of its light atoms can be several times too low. The layer's copies are spectators, and whatever the equation names is added to them. Every structure has that same count, which stay whole on the slab but are arranged anew, and its energy is taken against the layer alone, as its own search arranged it, which needn't be the lowest way. What is added can squeeze the spectators into the rest of a small cell, which can cost more than on a wide face at this coverage. Only a metal atom that is added, bare or in a complex, may bond to spectators, and not if one of its ligands is their like. Any other bond to one counts as another species, and so as another step. Whether such a layer would form, or last at a process's temperature, isn't tested here.", "the_layer_alone_in_rev-vdW-DF2": {"copies_by_their_bonds": {"Br to 3 Mo": 6, "Br to 4 Mo": 1}}, "known_errors": ["Against 9 binding energies of H, O and small molecules on Ru, Rh and Ir, derived from measurements, the mean absolute error was 0.33 eV (29% of the mean size) in rev-vdW-DF2, 0.49 (43%) in r²SCAN+rVV10, 0.33 (29%) in optB88-vdW and 0.29 (25%) in RPBE. In rev-vdW-DF2, all of them were too strong. RPBE's error is mostly that of NH₃ and two alkanes, which it binds too weakly or not at all. In rev-vdW-DF2, 7 differences between them of over 0.2 eV (0.61 on average) were 25% off, and 100% had the right sign. So rev-vdW-DF2 missed our pass mark (0.2 eV and 25%, with differences under 50% off and 85% right in sign). Trends between faces are barely tested. No measured case had a halogen, a precursor or a large ligand, or was on Mo or a compound.", "That check is of clean faces. Among spectators only two values were checked, water's binding among O on Ru and CO's barrier to burning among O on Rh (with 0.44 of a layer, against the measured 0.5), and the mean absolute error was 0.18 eV (20% of the mean size) in rev-vdW-DF2, 0.33 (37%) in r²SCAN+rVV10, 0.18 (21%) in optB88-vdW and 0.27 (30%) in RPBE. These are too few for a pass.", "A lower arrangement may exist. A fragment that is no step's reactant has seldom had such a start.", "Of 161 random states and tops on covered faces, a search twice as long from another seed found one lower by over 0.1 eV for 29 (18%), by 1.12 eV at most, and only a higher one for 25. It found one for 1 of the 2 that had none.", "In 14 random cases with no spin in the narrower cells, VASP's r²SCAN+rVV10 gave the saddles' heights over their two ends within 0.008 eV of this program's on average (1.0% of their mean size), and 0.04 eV at worst."], "search": "The learned potential PET-MAD relaxed 56 starts, and then 32 changes to the lowest. Another learned potential relaxed the lowest again. DFT relaxed 2 of the proposed structures.", "reaction": "Br(g) → Br*", "its_energy_eV": {"covered": {"rev-vdW-DF2": -3.73, "r²SCAN+rVV10": -3.87, "optB88-vdW": -3.71, "RPBE": -2.98, "range": "0.89 eV, 25% of their mean size (0.16 eV without RPBE)", "signs": "agree"}, "clean": {"rev-vdW-DF2": -4.06, "r²SCAN+rVV10": -4.24, "optB88-vdW": -4.02, "RPBE": -3.45}}, "rise_from_the_clean_face_eV": {"rev-vdW-DF2": 0.33, "r²SCAN+rVV10": 0.37, "optB88-vdW": 0.31, "RPBE": 0.47, "range": "0.16 eV, 43% of their mean size (0.06 eV without RPBE)", "signs": "agree"}, "in_rev-vdW-DF2": {"bonded": "Br to 3 Mo", "bonded_on_the_clean_face": "Br to 3 Mo", "bonds_to_the_slab_Å": {"Br1–Mo(s)": [2.6, 2.75, 2.75]}, "bader_charge_e": -0.48, "work_function_eV": {"the_layer_alone": 4.38, "with_it": 4.39}, "wavenumbers_cm-1": "88 92 159", "to_the_nearest_spectators_Å": ["Br1–Br(l) 3.69", "Br1–Br(l) 3.69", "Br1–Br(l) 4.04"], "structure_Å": "Br1 0.00 0.00 2.02; Mo(s) -0.13 -1.84 -0.02; Mo(s) -1.09 0.77 -0.22; Mo(s) 1.69 0.73 -0.02; Br(l) -0.25 -3.68 2.02; Br(l) 3.39 1.46 2.02; Br(l) -3.89 -1.11 2.02"}, "run_times": ["a search for a fragment's layers with the learned potential PET-MAD (78 atoms): 1,186 s on 16 vCPUs (AMD EPYC).", "anneals by molecular dynamics, and relaxations with a learned potential, and not DFT, 2 runs (71 to 72 atoms): 87 to 156 s each on one shared H100.", "relaxations with a learned potential, and not DFT, 3 runs (71 to 72 atoms): 1 to 2 s each on one shared H100.", "rev-vdW-DF2 relaxation of a slab in our DFT code, 8 runs (71 to 72 atoms): 33 to 134 s each on 16 vCPUs (AMD EPYC, Intel Xeon).", "rev-vdW-DF2 single point on a slab in our DFT code, with a search for lower electronic states, 4 runs (71 to 72 atoms): 21 to 280 s each on 16 vCPUs (AMD EPYC).", "a search for a fragment's poses with the learned potential PET-MAD (65 atoms): 26 s on 16 vCPUs (AMD EPYC).", "a search for a fragment's poses among spectators with the learned potential PET-MAD (72 atoms): 124 s on 16 vCPUs (AMD EPYC).", "r²SCAN+rVV10 single point on a slab in our DFT code, with a search for lower electronic states, 2 runs (71 to 72 atoms): 104 to 138 s each on 16 vCPUs (AMD EPYC).", "optB88-vdW single point on a slab in our DFT code, with a search for lower electronic states, 2 runs (71 to 72 atoms): 43 to 56 s each on 16 vCPUs (AMD EPYC).", "RPBE single point on a slab in our DFT code, with a search for lower electronic states, 2 runs (71 to 72 atoms): 32 to 70 s each on 16 vCPUs (AMD EPYC, Intel Xeon).", "rev-vdW-DF2 force constants of an adsorbate by finite differences in our DFT code (72 atoms): 98 s on 16 vCPUs (AMD EPYC)."]}